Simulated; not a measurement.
{"property": "cleavage", "host": "Co", "host_structure": "hcp", "plane": "(1 0 -1 1)", "series": ["The cleavage of hcp Co", "The cleavage of hcp crystals on (1 0 -1 1)"], "definition": "The work of separation is the energy to part the crystal at a cut, per unit area, and so is the sum of the two new faces' energies. The rigid one moves the two sides apart with no atom relaxed, and the traction is its slope with the opening. The cut is the one with the lowest relaxed work that was found in the plane's own cell, and the lowest work also counts any wider cell that was searched. Griffith's toughness is the stress intensity at which a sharp mode-I crack on this plane releases the lowest work, by anisotropic elasticity in plane strain. It is given as a range over the directions of the crack's front. It leaves out lattice trapping and plastic flow, so a ductile metal's real toughness is far higher. The z axis is the plane's normal, so a slab's upper face is (1 0 -1 1).", "method": "PBEsol in VASP 6.6.1 (a patched build), on 18 atoms that are 16.9 Å thick, in a cell of 2.46 × 4.67 Å at 75°, with about 12.5 Å of vacuum once they're apart. The learned potential PET-OMat ranked 3 cuts of the plane's own cell, and searched the lowest for other forms, in 66 relaxations from shakes and bursts of heat. It searched 2 doubled cells likewise, for reconstructions and stepped cuts, in 177 more. PBEsol then relaxed the starts that are listed, and every value and structure here is DFT's. No atom was added or removed, and a reconstruction of a longer period would be missed. Proposed forms in which a layer peels off, or a whole dense plane of a clean face slides onto other sites, were left out, since in a metastable crystal they begin another phase. The slab's middle, with 6 of its atoms, was held as in the crystal. The rest was relaxed on 108 k-points, and the energy is on 288 k-points, with Methfessel–Paxton smearing of 0.16 eV and, where its faces differ, a dipole correction. A relaxation had that only if the slab has a gap and its two vacuum levels differ by over 1 eV. The closed cell has the same points in the plane, and its cut was opened by lengthening its third vector, with fewer points along that as it opens, which can move the curve's tail by up to 3% of the work. All values are from plane waves to 600 eV and the PAW dataset Co_sv_GW. Stresses were corrected for the basis's Pulay stress. The runs had collinear spin, from a ferromagnetic start. r²SCAN, RPBE and r²SCAN+rVV10 repeated the key energies, and the traction at PBEsol's peak, as single points on its structures, strained to their own lattices, but for r²SCAN+rVV10, which is on r²SCAN's. The other functionals had the starting moments of PBEsol's magnetic states, and tried no others. Bader's charges are from critic2. Neighbours are listed out to 2.98 Å, or to 1.22 times the nearest one's distance if that is more, and gaps are those on the k-mesh. There is no spin–orbit coupling, zero-point motion or temperature.", "known_errors": "The main method missed its check against published measurements, most of them taken from abstracts or at second hand: Griffith's toughness was off by 64% (1.3 MPa√m) at the median of 12 measured planes of metallic crystals, and too low in 9, as plastic flow adds to the real one, and the order was right in 60% of the pairs whose measurements differ by over 30%. The plane of lowest toughness was one that is seen to cleave most readily in 36 of 47 crystals. In a sample of planes, a finer k-mesh or a thicker slab moved the work by under 1%, but by 3% where a face reconstructs deeply. Single points in a second code, our DFT code, on the same structures gave most works within 2%, and all within about 4%. With dispersion a slab still attracts its images: twice the vacuum raised such functionals' works by up to 0.013 J/m², which is 3% of a layered crystal's. A harder search of the wider cells was then added wherever a wider form competes, except in metallic elements, but such a plane may have a still lower one. The traction is that of the cut of the lowest rigid work, and on the learned potential another cut's peak is over 10% lower in 4% of planes. r²SCAN overstates ferromagnetic metals' moments, so PBEsol is the main method here.", "rigid_work_of_separation_J_per_m2": {"PBEsol": 5.78, "r2SCAN": 5.07, "RPBE": 4.38, "r2SCAN+rVV10": 5.78}, "relaxed_work_of_separation_J_per_m2": {"PBEsol": 5.74, "r2SCAN": 5.05, "RPBE": 4.34, "r2SCAN+rVV10": 5.75}, "agreement_on_the_lowest_work": "The methods span 1.41 J/m², or 27% of their mean size.", "peak_traction_GPa": {"PBEsol": 38.9, "r2SCAN": 32.3, "RPBE": 30.1, "r2SCAN+rVV10": 34.4}, "agreement_on_the_traction": "The methods span 8.8 GPa, or 26% of their mean size.", "opening_at_the_peak_PBEsol_ang": 0.56, "Griffith_toughness_PBEsol_MPa_sqrt_m": [1.37, 1.43], "stiffness_along_the_normal_PBEsol_GPa": 399, "cut": {"bonds_broken_in_the_cell": "3 Co–Co of 2.44 Å, 4 Co–Co of 2.46 Å", "outermost_atoms": "1 Co on both faces", "gap_between_its_atomic_planes_ang": 1.56, "bonds_broken_per_nm2": 63.3, "rigid_work_per_broken_bond_PBEsol_eV": 0.57}, "perfect_crystal_PBEsol": {"space_group": "P6_3/mmc (194)", "conventional_cell_to_which_the_indices_refer": {"a_ang": 2.457, "c_ang": 3.969, "gamma": 120.0}, "atoms": [{"element": "Co", "neighbours_ang": "6 Co at 2.439, 6 Co at 2.457", "bader_charge_e": 0.0, "moment_muB": 1.63}]}, "rigid_opening_PBEsol": {"columns": ["opening_ang", "energy_J_per_m2", "traction_GPa", "largest_moment_muB"], "rows": ["0 | 0.0 | 1.1 | 1.63", "0.15 | 0.176 | 21.5 | 1.68", "0.3 | 0.594 | 33.0 | 1.72", "0.45 | 1.135 | 37.9 | 1.76", "0.56 | 1.56 | 38.9 | 1.78", "0.6 | 1.716 | 38.7 | 1.79", "0.8 | 2.468 | 36.1 | 1.81", "1.05 | 3.298 | 30.1 | 1.83", "1.4 | 4.199 | 21.3 | 1.84", "1.9 | 5.007 | 11.5 | 1.84", "2.6 | 5.53 | 4.22 | 1.83", "3.6 | 5.744 | 0.63 | 1.83", "apart | 5.783 | – | 1.82"]}, "starts_on_the_coarser_mesh_PBEsol": [{"start": "the rigid cut", "work_J_per_m2": 5.74, "ended": "as the one given"}, {"start": "the rigid cut", "cut": {"bonds_broken_in_the_cell": "5 Co–Co of 2.44 Å, 4 Co–Co of 2.46 Å", "outermost_atoms": "1 Co on both faces", "gap_between_its_atomic_planes_ang": 0.31}, "work_J_per_m2": 6.84}, {"start": "a shake of the best", "work_J_per_m2": 5.74}], "relaxed_slab_PBEsol": {"work_function_eV": 4.98, "moment_muB_per_cell": 29.07, "outermost_atoms_of_either_face": [{"element": "Co", "depth_ang": 0.0, "moved_outwards_ang": -0.04, "moved_sideways_ang": 0.0, "neighbours_ang": "1 Co at 2.380, 3 Co at 2.423, 2 Co at 2.447, 2 Co at 2.457", "bader_charge_e": -0.01, "moment_muB": 1.81}, {"element": "Co", "depth_ang": 0.29, "moved_outwards_ang": -0.02, "moved_sideways_ang": 0.01, "neighbours_ang": "3 Co at 2.419, 4 Co at 2.442, 2 Co at 2.457", "bader_charge_e": -0.02, "moment_muB": 1.73}, {"element": "Co", "depth_ang": 1.83, "moved_outwards_ang": 0.0, "moved_sideways_ang": 0.0, "neighbours_ang": "4 Co at 2.420, 4 Co at 2.438, 4 Co at 2.459", "bader_charge_e": 0.0, "moment_muB": 1.64}, {"element": "Co", "depth_ang": 2.12, "moved_outwards_ang": 0.02, "moved_sideways_ang": 0.01, "neighbours_ang": "1 Co at 2.380, 5 Co at 2.437, 4 Co at 2.458, 2 Co at 2.469", "bader_charge_e": 0.02, "moment_muB": 1.67}], "structure": {"cell_ang": [[2.457, 0.0, 0.0], [1.229, 4.503, 0.0], [0.0, 0.0, 27.8]], "atoms_ang": ["Co 0.000 -1.953 6.293", "Co 0.000 0.454 6.579", "Co 1.229 -0.943 8.121", "Co 1.229 1.478 8.418", "Co 2.457 0.057 10.003", "Co 2.457 2.481 10.310", "Co 3.686 1.064 11.876", "Co 3.686 3.483 12.189", "Co 4.915 2.070 13.752", "Co 4.915 4.489 14.065", "Co 6.143 3.075 15.627", "Co 6.143 5.495 15.940", "Co 7.372 4.078 17.507", "Co 7.372 6.502 17.813", "Co 8.601 5.080 19.399", "Co 8.601 7.502 19.695", "Co 9.829 6.105 21.238", "Co 9.829 8.511 21.524"]}}, "run_times": ["PBEsol relaxation of the crystal, in VASP (2 atoms): 621 s on 16 vCPUs (AMD EPYC).", "a search of cuts and their faces on the learned potential PET-OMat (18 atoms): 110 s on 16 vCPUs (Intel Xeon).", "PBEsol relaxation of a slab, in VASP, 2 runs (18 atoms): 2,142 to 6,965 s each on 16 vCPUs (AMD EPYC).", "PBEsol relaxation of a slab, from a shake, in VASP (18 atoms): 7,182 s on 16 vCPUs (Intel Xeon).", "PBEsol single point of a slab, in VASP, 4 runs (18 atoms): 1,432 to 5,797 s each on 16 vCPUs (AMD EPYC).", "PBEsol single point of the closed cell, in VASP (18 atoms): 6,424 s on 16 vCPUs (AMD EPYC).", "PBEsol single point of a partly opened cut, in VASP, 11 runs (18 atoms): 4,709 to 8,776 s each on 16 vCPUs (AMD EPYC, Intel Xeon).", "r²SCAN relaxation of the crystal, in VASP (2 atoms): 538 s on 16 vCPUs (AMD EPYC).", "r²SCAN single point of the closed cell, in VASP (18 atoms): 6,340 s on 16 vCPUs (AMD EPYC).", "r²SCAN single point of a slab, in VASP, 2 runs (18 atoms): 6,299 to 15,280 s each on 16 vCPUs (AMD EPYC).", "r²SCAN single point of a partly opened cut, in VASP (18 atoms): 13,950 s on 16 vCPUs (AMD EPYC).", "RPBE relaxation of the crystal, in VASP (2 atoms): 219 s on 16 vCPUs (AMD EPYC).", "RPBE single point of the closed cell, in VASP (18 atoms): 5,920 s on 16 vCPUs (AMD EPYC).", "RPBE single point of a slab, in VASP, 2 runs (18 atoms): 4,897 to 6,251 s each on 16 vCPUs (AMD EPYC).", "RPBE single point of a partly opened cut, in VASP (18 atoms): 8,738 s on 16 vCPUs (AMD EPYC).", "r²SCAN+rVV10 single point of the closed cell, in VASP (18 atoms): 8,444 s on 16 vCPUs (AMD EPYC).", "r²SCAN+rVV10 single point of a slab, in VASP, 2 runs (18 atoms): 7,508 to 8,786 s each on 16 vCPUs (AMD EPYC, Intel Xeon).", "r²SCAN+rVV10 single point of a partly opened cut, in VASP (18 atoms): 12,703 s on 16 vCPUs (AMD EPYC).", "a search of faces in a wider cell on the learned potential PET-OMat, 2 runs (36 atoms): 165 to 226 s each on 16 vCPUs (AMD EPYC, Intel Xeon).", "PBEsol phonons and stiffness of the unstrained crystal, in VASP (36 atoms): 15,939 s on 32 vCPUs (Intel Xeon)."]}